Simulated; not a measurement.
{"formula": "YNi4ZnAl2", "space_group": "R-3m", "property": "relaxed structure and formation energy", "method": {"name": "r²SCAN", "program": "dft", "known_error": "On alloys and other crystals with few anions or none in our tests, it missed measured formation enthalpies by 0.05 eV per atom and volumes by 1.5% on average. Its competing phases and elements may have used any of our builds. Put on one zero, their energies agreed within 0.13 meV per atom in nine of ten, but about one magnetic run in fifty ended in another state."}, "notes": ["A learned potential took the relaxation's first steps, and DFT finished it. No distortion of lower symmetry was looked for, except any that an order of spins or orbitals brings, so the crystal may be unstable against one.", "The hull is built from a list of measured and predicted phases of these elements, in the same method. Most of those were relaxed by a learned potential and then loosely by DFT, which in a few left the potential's cell as it was.", "In our tests the cohesive energies of 22 transition metals missed by 0.4 eV per atom on average, and a compound carries its elements' errors in proportion.", "The states at the Fermi level are averaged over about 0.1 eV.", "A label such as Ni1 counts that element's sites, in the structure's order.", "Our list of phases has no other structure of this formula, so none was compared."], "structure": {"cell": {"a": 4.019, "c": 24.376}, "sites": [["Y", "3a", 0, 0, 0], ["Ni", "6c", 0, 0, 0.1315], ["Ni", "6c", 0, 0, 0.405], ["Zn", "3b", 0, 0, 0.5], ["Al", "6c", 0, 0, 0.2374]], "relaxed_in": "r²SCAN", "before_relaxation": {"source": "a calculated one from the Alexandria database", "space_group": "R-3m", "cell": {"a": 4.064, "c": 24.47}, "sites": [["Y", "3a", 0, 0, 0], ["Ni", "6c", 0, 0, 0.1304], ["Ni", "6c", 0, 0, 0.4037], ["Zn", "3b", 0, 0, 0.5], ["Al", "6c", 0, 0, 0.2382]]}}, "values": {"formation_energy_eV_per_atom": -0.456, "energy_above_hull_meV_per_atom": 90, "cohesive_energy_eV_per_atom": 4.38, "band_gap_eV": 0.0, "states_at_fermi_level_per_eV_per_atom": 0.53, "unenhanced_sommerfeld_coefficient_mJ_per_K2_per_mol_of_atoms": 1.25, "density_g_per_cm3": 6.47, "volume_Å3_per_atom": 14.21, "magnetic_order": "none", "dimensions_of_bonding": 3, "is_polar": false, "nearest_neighbours_Å": {"Ni–Zn": 2.32, "Ni–Al": 2.39, "Y–Ni": 2.9}, "neighbours": {"Y": "8 Ni (6 at 2.90 and 2 at 3.21 Å) and 6 Al at 3.29 Å", "Ni1": "3 Zn at 2.47 Å, 4 Al (3 at 2.48 and 1 at 2.58 Å), 6 Ni (3 at 2.74 and 3 at 2.89 Å) and 1 Y at 3.21 Å", "Ni2": "1 Zn at 2.32 Å, 3 Al at 2.39 Å, 3 Ni at 2.74 Å and 3 Y at 2.90 Å", "Zn": "8 Ni (2 at 2.32 and 6 at 2.47 Å) [cube]", "Al": "7 Ni (3 at 2.39, 3 at 2.48 and 1 at 2.58 Å), 3 Zn at 2.89 Å and 3 Y at 3.29 Å"}, "lowest_mixture_of_other_formulas": [{"formula": "NiAl", "space_group": "Pm-3m", "share_of_atoms": 0.25, "formation_energy_eV_per_atom": -0.676, "structure_is_from": "the Materials Project"}, {"formula": "YNi4Al", "space_group": "Cmmm", "share_of_atoms": 0.25, "formation_energy_eV_per_atom": -0.492, "structure_is_by_analogy": true}, {"formula": "YNi3Al2", "space_group": "P6/mmm", "share_of_atoms": 0.25, "formation_energy_eV_per_atom": -0.611, "structure_is_by_analogy": true}, {"formula": "YNi2Zn3", "space_group": "P6/mmm", "share_of_atoms": 0.25, "formation_energy_eV_per_atom": -0.407, "structure_is_by_analogy": true}], "energy_above_that_mixture_meV_per_atom": 90}, "notes_on_the_results": {"notes": ["The formation energy is relative to hcp Y (ferromagnetic in r²SCAN, unlike the real metal; the moments lower that metal by about 40 meV per Y atom), ferromagnetic fcc Ni, hcp Zn and fcc Al.", "No lower state came from starting with parallel or opposed spins."]}, "run_times": {"relaxation_and_ground_state": ["The learned potential PET-OMat, first guess at the structure, which DFT may not use (8 atoms): 8 s on 4 vCPUs (AMD EPYC).", "r²SCAN single point, 11 runs: from 7 s (8 atoms, 338 k-points, light settings) to 24 s (16 atoms, 169 k-points, spin-polarised, light settings) on 4 vCPUs (AMD EPYC), summing to 2.4 min.", "r²SCAN relaxation (8 atoms, 392 k-points, 7 steps): 9 s on 16 vCPUs (AMD EPYC).", "r²SCAN single point with band energies (8 atoms, 400 k-points, bands at 213 k-points): 13 s on 16 vCPUs (Intel Xeon).", "Together these used 16 vCPU-minutes."]}}